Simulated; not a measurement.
{"formula": "Mg3CdO4", "space_group": "Pmmm", "property": "Seebeck coefficient against doping and temperature", "of": {"carriers": "electrons"}, "method": {"name": "Boltzmann equation at a constant relaxation time, on HSE06's bands with spin–orbit coupling, as our own script fitted them to its levels and r²SCAN's", "program": "The DFT code and BoltzTraP2 26.3.1", "known_error": "In our only tests with gaps over 1 eV in r²SCAN, on three oxides and TiCoSb, whose gaps reach 2.2 eV, it fell short of all 14 measured coefficients, typically by a third."}, "notes": ["BoltzTraP2 interpolated the bands from 342 k-points that symmetry leaves distinct, and misses further points near the edges by about 1 meV.", "Each mass is that of one parabolic band with as many electrons and the same conductivity or Seebeck coefficient.", "The values without an axis are for grains of all orientations side by side.", "While one sign of carrier conducts, the coefficient depends on how the relaxation time changes with energy, and not on its length. The second set of values has scattering in proportion to the density of states, which in doped crystals missed measurements by more, nearly always falling short, and sometimes had the wrong sign.", "The highest power factor is sought among the dopings of 10¹⁷ to 10²¹ per cm³ that give the coefficient the carriers' own sign, and leave the Fermi level within 0.5 eV of the gap.", "Doping only moves the Fermi level in the static crystal's bands, which is crude at 10²¹ per cm³. Phonon drag and polarons are left out, and whether the crystal can be so doped or so heated isn't calculated.", "The remaining notes are on the crystal's structure and ground state.", "The gap in r²SCAN is typically 20 to 30% too narrow, by our tests."], "caution": "Some of these results are doubtful; see the notes after them.", "values": {"net_doping_per_cm3": [1e+18, 1e+19, 1e+20, 1e+21], "seebeck_coefficient_microvolt_per_K": {"300 K": [-345, -161, -45, null], "600 K": [-434, -242, -86, null], "900 K": [-488, -293, -121, null]}, "seebeck_coefficient_with_scattering_by_density_of_states_microvolt_per_K": {"300 K": [-296, -122, -26, null], "600 K": [-385, -196, -54, null], "900 K": [-437, -244, -81, null]}, "seebeck_coefficient_by_axis_microvolt_per_K": {"a": {"300 K": [-345, -161, -45, null], "600 K": [-434, -242, -86, null], "900 K": [-488, -293, -121, null]}, "b": {"300 K": [-344, -161, -45, null], "600 K": [-435, -242, -87, null], "900 K": [-489, -294, -122, null]}, "c": {"300 K": [-345, -161, -44, null], "600 K": [-434, -241, -86, null], "900 K": [-488, -292, -120, null]}}, "conductivity_over_relaxation_time_1e18_per_ohm_m_s": {"300 K": [0.088, 0.87, 8.1, null], "600 K": [0.086, 0.85, 8.0, null], "900 K": [0.083, 0.83, 7.8, null]}, "conductivity_over_relaxation_time_by_axis_1e18_per_ohm_m_s": {"a": {"300 K": [0.083, 0.82, 7.6, null], "600 K": [0.081, 0.8, 7.5, null], "900 K": [0.078, 0.78, 7.3, null]}, "b": {"300 K": [0.089, 0.88, 8.2, null], "600 K": [0.086, 0.86, 8.1, null], "900 K": [0.084, 0.83, 8.0, null]}, "c": {"300 K": [0.093, 0.92, 8.5, null], "600 K": [0.09, 0.9, 8.4, null], "900 K": [0.087, 0.87, 8.2, null]}}, "fermi_level_above_the_conduction_band_bottom_eV": {"300 K": [-0.04, 0.04, 0.24, null], "600 K": [-0.13, 0.0, 0.23, null], "900 K": [-0.25, -0.06, 0.21, null]}, "conductivity_mass_in_electron_masses": {"300 K": [0.32, 0.32, 0.35, null], "600 K": [0.33, 0.33, 0.35, null], "900 K": [0.34, 0.34, 0.36, null]}, "seebeck_mass_in_electron_masses": {"300 K": [0.31, 0.31, 0.32, null], "600 K": [0.32, 0.32, 0.32, null], "900 K": [0.32, 0.32, 0.33, null]}, "highest_power_factor_over_relaxation_time_1e10_W_per_m_K2_s": {"300 K": 2.3, "600 K": 6.4, "900 K": 12}, "doping_at_that_power_factor_per_cm3": {"300 K": 2e+19, "600 K": 4e+19, "900 K": 8e+19}, "seebeck_coefficient_at_that_power_factor_microvolt_per_K": {"300 K": -130, "600 K": -132, "900 K": -136}, "gap_of_these_bands_eV": 3.43}, "structure": {"cell": {"a": 3.06, "b": 4.381, "c": 6.207}, "sites": [["Mg", "1a", 0, 0, 0], ["Mg", "2t", 0.5, 0.5, 0.2396], ["Cd", "1c", 0, 0, 0.5], ["O", "1e", 0, 0.5, 0], ["O", "1g", 0, 0.5, 0.5], ["O", "2s", 0.5, 0, 0.2234]], "relaxed_in": "r²SCAN", "starting_structure": "a calculated one from the Open Quantum Materials Database"}, "ground_state": {"method": "r²SCAN", "program": "dft", "energy_above_hull_meV_per_atom": 83, "magnetic_order": "none"}, "notes_on_the_results": {"notes": ["The bands are r²SCAN's, corrected by a fit to HSE06's own levels at 65 k-points. Near the edges the fit misses a point that is left out of it by about 1 meV, on average.", "The bands have a gap of 3.43 eV, against a gap of 2.57 eV in r²SCAN with spin–orbit coupling.", "Within 0.3 eV of their bottom, the conduction bands have minima at Γ (one valley).", "A null Seebeck coefficient at one doping is where the Fermi level would lie over 0.5 eV beyond the gap, which wasn't calculated.", "The remaining notes are on the crystal's structure and ground state.", "Another structure of this formula, one built by analogy with a form of Ca₃CdO₄, in space group Cmmm, lies 6 meV per atom below the crystal."]}, "run_times": {"this_property": ["r²SCAN+SOC single point with band energies, 3 runs (8 atoms, 108 k-points): from 12 s (bands at 104 k-points) to 14 s (bands at 177 k-points) on 16 vCPUs (Intel Xeon), summing to 40 s.", "r²SCAN+SOC single point with band energies, 2 runs (8 atoms, 108 k-points): 14 s (bands at 22 k-points) and 15 s (bands at 11 k-points) on 4 vCPUs (Intel Xeon).", "Gaussian-process model of a hybrid's correction to the bands, 3 runs: 1 s each on 4 vCPUs (AMD EPYC), summing to 3 s.", "HSE06+SOC single point with band energies, 2 runs (8 atoms, 64 k-points, light settings): 39 s (bands at 19 k-points) and 68 s (bands at 24 k-points) on 16 vCPUs (Intel Xeon).", "BoltzTraP2, band interpolation and Boltzmann transport (8 atoms, 3 bands, 342 irreducible k-points): 5 s on 4 vCPUs (AMD EPYC).", "BoltzTraP2, band interpolation and search for valleys (8 atoms, 3 bands, 342 irreducible k-points): 4 s on 4 vCPUs (AMD EPYC).", "Together these used 42 vCPU-minutes."]}}